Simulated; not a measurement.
{"formula": "LiCrGe2O6", "space_group": "P2_1/c", "property": "a first look at the mean thermal expansion and, from orthorhombic up, each axis's", "method": {"name": "quasi-harmonic phonons in a learned potential, starting from the crystal as relaxed in r²SCAN+U (U = 1 eV on Cr)", "program": "the learned potential PET-OMat", "settings": {"potential": "PET-OMat"}, "run_in": "PET-OMat", "by_quantity": ["bulk modulus: PET-OMat, Reuss's bound at 300 K, on a structure that the potential relaxed and DFT didn't", "Grüneisen parameter: PET-OMat, quasi-harmonic to first order, on a structure that the potential relaxed and DFT didn't, at 300 K", "heat capacity: PET-OMat, quasi-harmonic to first order, at constant pressure, on a structure that the potential relaxed and DFT didn't, at 300 K", "linear thermal expansion: PET-OMat, quasi-harmonic to first order, on a structure that the potential relaxed and DFT didn't, at 300 K; a mean over directions", "mean linear thermal expansion: PET-OMat, quasi-harmonic to first order, on a structure that the potential relaxed and DFT didn't; a mean over directions"], "in_general": "The potential, not DFT, relaxes the crystal, whose phonons are calculated with it pulled and pushed. Grüneisen's relation gives the expansion, at the volume of 0 K. A potential's phonons can change erratically with strain. Which axis expands most is often wrong. The potential gives the forces and stresses. Our own scripts relax the crystal and take its compliance and force constants by finite differences, phonopy interpolates those, and the scripts sum over the modes.", "caveats": ["This first-order formula was chosen here over the full quasi-harmonic one because it matched measured expansions better, and this crystal may have been among those compared."]}, "values": {"mean_linear_thermal_expansion_at_300_K_by_a_learned_potential_in_10⁻⁶/K": 8.1, "mean_linear_thermal_expansion_from_300_to_1000_K_by_a_learned_potential_in_10⁻⁶/K": 10.0, "mean_Grüneisen_parameter_at_300_K_by_a_learned_potential": 0.83, "thermal_pressure_coefficient_at_300_K_by_a_learned_potential_in_MPa/K": 2.22, "Reuss_bulk_modulus_at_300_K_by_a_learned_potential_in_GPa": "89.6 (and 94.9 at 0 K without vibrations)", "heat_capacity_at_constant_pressure_at_300_K_by_a_learned_potential_in_J/(K·mol_of_atoms)": 18.6, "thermal_expansion_along_a_at_300_K_by_a_learned_potential_in_10⁻⁶/K": null, "thermal_expansion_along_b_at_300_K_by_a_learned_potential_in_10⁻⁶/K": null, "thermal_expansion_along_c_at_300_K_by_a_learned_potential_in_10⁻⁶/K": null}, "structure": {"cell": {"a": 9.528, "b": 8.738, "c": 5.349, "beta": 103}, "sites": [["Li", "4e", 0.2439, 0.0097, 0.461], ["Cr", "4e", 0.2486, 0.6593, 0.4599], ["Ge", "4e", 0.0548, 0.1588, 0.8259], ["Ge", "4e", 0.4527, 0.1558, 0.2284], ["O", "4e", 0.1126, 0.1863, 0.1603], ["O", "4e", 0.133, 0.5048, 0.2428], ["O", "4e", 0.1359, 0.6679, 0.7403], ["O", "4e", 0.3575, 0.6667, 0.1823], ["O", "4e", 0.3817, 0.2079, 0.4939], ["O", "4e", 0.3855, 0.5257, 0.6713]], "relaxed_in": "r²SCAN+U (U = 1 eV on Cr)", "starting_structure": "a measured one from the Crystallography Open Database"}, "notes_on_the_results": {"notes": ["Thermal expansion, quasi-harmonic to first order, in the learned potential PET-OMat, which learned PBE. The potential itself relaxed the crystal, to 11.36 Å³ per atom, and every value here is for that structure, which DFT didn't relax. The phonons are on a dense mesh, with the crystal pulled and pushed a little. This tool gives the axes only where the symmetry is clearly orthorhombic or higher. It leaves out electrons, spins, defects, melting and other changes of phase, and any anharmonicity beyond the modes' shift with strain. PET-OMat learned the oxides and fluorides of Cr with a Hubbard U. PET-OMat takes no spins as input, and learned mostly from parallel ones.", "At 300 K the mean linear coefficient is 8.1 × 10⁻⁶/K. The mean coefficient is 2.4 at 100 K, 6.1 at 200 K, 9.2 at 400 K, 9.8 at 500 K, 10.3 at 700 K, 10.7 at 1000 K and 10.8 at 1300 K, and averages 10.0 from 300 to 1000 K. The modes and the stiffness are kept as at 0 K, so a real crystal's coefficient usually rises further when hot.", "At 300 K the coefficient is the mean Grüneisen parameter, 0.83, times the heat capacity, 2.67 J/(K cm³), over three times the bulk modulus, 91.1 GPa by Reuss's bound, all at the volume that zero-point motion gives at 0 K. The first two multiply to the thermal pressure coefficient, by which the pressure rises at fixed volume: 2.22 MPa/K.", "The lowest third of the modes, at 172 cm⁻¹ on average and with 44% of their kinetic energy on O, have a Grüneisen parameter of 0.54, and add 2.2 × 10⁻⁶/K to the mean coefficient. For the middle third (340 cm⁻¹, 53% on O) those are 1.15 and 4.1, and for the highest (653 cm⁻¹, 83% on O) 0.86 and 1.8.", "Zero-point motion changes the static crystal's volume by +0.93%, and warming to 300 K by a further +0.37%. That takes the bulk modulus from the static crystal's 94.9 GPa to 89.6. The heat capacity at 300 K is 18.5 J/(K·mol of atoms) at constant volume, and 18.6 at constant pressure."]}, "run_times": {"this_calculation": ["The learned potential PET-OMat, relaxation (40 atoms): 17 s on 4 vCPUs (AMD EPYC).", "The learned potential PET-OMat, relaxation, and quasi-harmonic phonons in supercells (40-atom unit cell): 1.9 min on 16 vCPUs (Intel Xeon).", "Together these used 32 vCPU-minutes."]}}